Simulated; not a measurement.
{"formula": "Gd4Al4O11", "space_group": "Pm", "property": "effective masses", "method": {"name": "r²SCAN without spin–orbit coupling or phonons, as the bare bands' conductivity masses, averaged over each edge's carriers at 300 K", "program": "The DFT code and BoltzTraP2 26.3.1", "known_error": "We have no test on magnets or on bands as narrow as its electrons', whose masses depend strongly on the functional, and whose real carriers often hop as small polarons."}, "notes": ["A carrier's mass is the harmonic mean over directions.", "The distance to the next band is the least at one k-point, among the states within 0.1 eV of the edge.", "A density-of-states mass is that of one band with both spins which would hold as many carriers.", "Spin–orbit coupling on its heavy atoms can change the masses markedly.", "The moments are held in their order, which a real crystal may have lost at 300 K. Another order, even of nearly the same energy, can halve or double a heavy mass.", "Values are capped at 50 mₑ. A heavier mass is only rough, and the interpolation's noise can make it far too light.", "Coordinates of k are in the reciprocal axes of the conventional cell.", "The remaining notes are on the crystal's structure and ground state.", "The gap in r²SCAN is typically 20 to 30% too narrow, by our tests.", "r²SCAN can choose the wrong magnetic order, or give one to a crystal that really has none."], "caution": "Some of these results are doubtful; see the notes after them.", "structure": {"cell": {"a": 5.243, "b": 7.415, "c": 5.298, "beta": 90.17}, "sites": [["Gd", "1a", 0, 0, 0], ["Gd", "1a", 0.4848, 0, 0.5013], ["Gd", "1b", 0.4994, 0.5, 0.5746], ["Gd", "1b", 0.9855, 0.5, 0.0781], ["Al", "2c", 0.4931, 0.2511, 0.0383], ["Al", "2c", 0.9919, 0.2515, 0.5392], ["O", "1a", 0.5633, 0, 0.0547], ["O", "1a", 0.9211, 0, 0.5516], ["O", "1b", 0.422, 0.5, 0.0233], ["O", "2c", 0.2094, 0.2144, 0.2553], ["O", "2c", 0.2766, 0.2126, 0.7536], ["O", "2c", 0.7098, 0.2891, 0.3228], ["O", "2c", 0.7767, 0.2862, 0.823]], "relaxed_in": "r²SCAN", "starting_structure": "a calculated one from the Open Quantum Materials Database"}, "values": {"electron_mass_mₑ": "over 50", "electron_masses_by_direction_mₑ": {"at 25° from c": "over 50", "along b": "over 50", "at 25° from the normal to the bc plane": "over 50"}, "electron_density_of_states_mass_mₑ": 39, "effective_density_of_conduction_states_at_300_K_per_cm3": 6.1e+21, "conduction_bottom_at": "zone-boundary point k = (0, 0, 0.5)", "distance_to_the_next_conduction_band_of_its_spin_eV": 0.0, "distance_to_the_conduction_bottom_of_the_other_spin_eV": 0.03, "hole_mass_mₑ": 0.88, "hole_masses_by_direction_mₑ": {"at 10° from the normal to the bc plane": 0.52, "at 10° from c": 0.79, "along b": 4.6}, "hole_density_of_states_mass_mₑ": 0.77, "effective_density_of_valence_states_at_300_K_per_cm3": 1.7e+19, "valence_top_at": "zone-boundary point k = (0.5, 0.5, −0.5)", "distance_to_the_next_valence_band_of_its_spin_eV": "over 3", "distance_to_the_valence_top_of_the_other_spin_eV": 0.04}, "ground_state": {"method": "r²SCAN", "program": "dft", "energy_above_hull_meV_per_atom": 75, "magnetic_order": "ferrimagnetic"}, "notes_on_the_results": {"notes": ["Electrons, whose edge lies at the zone-boundary point k = (0, 0, 0.5): 130 mₑ at 25° from c, 150 along b and 150 at 25° from the normal to the bc plane, with a harmonic mean of 140. Their density-of-states mass, that of one band with both spins which would hold as many carriers as all their valleys do, is 39.0 mₑ. At the edge's own wavevector, the next band of its spin lies 0.04 eV higher. Among the states within 0.1 eV of the edge, that vertical distance falls to zero. The other spin's edge lies about 0.03 eV higher.", "Holes, whose edge lies at the zone-boundary point k = (0.5, 0.5, −0.5): 0.52 mₑ at 10° from the normal to the bc plane, 0.79 at 10° from c and 4.59 along b, with a harmonic mean of 0.88. Their density-of-states mass, that of one band with both spins which would hold as many carriers as all their valleys do, is 0.77 mₑ. At the edge's own wavevector, the next band of its spin lies 3.78 eV lower. Among the states within 0.1 eV of the edge, that vertical distance falls to about 3.58 eV. The other spin's edge lies about 0.04 eV lower.", "HSE06 puts the conduction bottom at zone-boundary point k = (0.5, 0, −0.5), so the electrons' masses may differ from these.", "The gap of these bands, 1.25 eV, is well under HSE06's, 2.41, so their edges may be other states than the real ones, or have other shapes.", "The remaining notes are on the crystal's structure and ground state.", "Its opposed Gd moments are equal, as in an antiferromagnet, and it counts as ferrimagnetic only because no symmetry relates their sites."]}, "run_times": {"this_property": ["r²SCAN single point with band energies, 6 runs (19 atoms, 192 k-points, spin-polarised): from 32 s (bands at 24 k-points) to 68 s (bands at 320 k-points) on 16 vCPUs (AMD EPYC), summing to 4.8 min.", "BoltzTraP2, band interpolation and Boltzmann transport (19 atoms, 30 bands, 521 irreducible k-points): 48 s on 4 vCPUs (Intel Xeon).", "Together these used 81 vCPU-minutes."]}}